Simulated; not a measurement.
{"formula": "HoPdBi", "space_group": "F-43m", "property": "Seebeck coefficient against doping and temperature", "of": {"carriers": "holes"}, "method": {"name": "Boltzmann equation at a constant relaxation time, on HSE06's bands without spin–orbit coupling, as our own script fitted them to its levels and r²SCAN's", "program": "Our DFT code and BoltzTraP2 26.3.1", "known_error": "In our tests on five undoped semimetals at 300 K, it had the wrong sign in two, and missed the measured coefficients by 8 to 79 μV/K, while it gave another, Fe₂VAl, a false gap of about 1 eV. In later tests with our DFT code on ScAs and WSi₂, whose bands overlap by over 1 eV, it had the right signs, and missed their small coefficients by up to 7 μV/K. In our tests on 16 doped crystals with gaps under 1 eV in r²SCAN, it missed 66 measured coefficients by 20 μV/K in the median, and nine in ten by under 70. Those tests were with spin–orbit coupling."}, "notes": ["BoltzTraP2 interpolated the bands from 152 k-points that symmetry leaves distinct, and misses further points near the edges by about 2 meV.", "In an intermetallic compound of a transition metal, HSE06 can make the gap far too wide.", "Each mass is that of one parabolic band with as many holes and the same conductivity or Seebeck coefficient. Those are of the holes alone, and count the undoped crystal's own among them.", "While one sign of carrier conducts, the coefficient depends on how the relaxation time changes with energy, and not on its length. The second set of values has scattering in proportion to the density of states, which in doped crystals missed measurements by more, nearly always falling short, and sometimes had the wrong sign.", "The highest power factor is sought among the dopings of 10¹⁷ to 10²¹ per cm³ that give the coefficient the carriers' own sign, and leave the Fermi level within 0.5 eV of the gap.", "Doping only moves the Fermi level in the static crystal's bands, which is crude at 10²¹ per cm³. Phonon drag and polarons are left out, and whether the crystal can be so doped or so heated isn't calculated.", "The remaining notes are on the crystal's structure and ground state.", "Ho is calculated as trivalent, with its 4f electrons held in the core, so their moment and levels are left out. Its PAW file is pslibrary's, regenerated with an added f projector that was set by agreement with VASP.", "The ground state's values with spin–orbit coupling are our DFT code's without it, plus the changes that VASP finds in r²SCAN, since our DFT code can't add it with our PAW files that hold 4f electrons in the core."], "caution": "Some of these results are doubtful; see the notes after them.", "structure": {"cell": {"a": 6.65}, "sites": [["Ho", "4a", 0, 0, 0], ["Pd", "4c", 0.25, 0.25, 0.25], ["Bi", "4b", 0.5, 0.5, 0.5]], "relaxed_in": "r²SCAN", "starting_structure": "a calculated one from the Materials Project"}, "values": {"net_doping_per_cm3": [1e+18, 1e+19, 1e+20, 1e+21], "seebeck_coefficient_microvolt_per_K": {"300 K": [376, 204, 65, null], "600 K": [88, 225, 120, null], "900 K": [41, 95, 154, null]}, "seebeck_coefficient_with_scattering_by_density_of_states_microvolt_per_K": {"300 K": [14, 154, 37, null], "600 K": [-89, 39, 74, null], "900 K": [0, 24, 89, null]}, "conductivity_over_relaxation_time_1e18_per_ohm_m_s": {"300 K": [0.16, 1.5, 13, null], "600 K": [0.94, 1.7, 13, null], "900 K": [3.7, 4.0, 12, null]}, "undoped_seebeck_coefficient_microvolt_per_K": {"300 K": -26, "600 K": 52, "900 K": 34}, "undoped_seebeck_coefficient_with_scattering_by_density_of_states_microvolt_per_K": {"300 K": -247, "600 K": -98, "900 K": -3}, "undoped_conductivity_over_relaxation_time_1e18_per_ohm_m_s": {"300 K": 0.042, "600 K": 0.91, "900 K": 3.6}, "undoped_carriers_of_each_sign_per_cm3": {"300 K": 1e+17, "600 K": 4e+18, "900 K": 1.8e+19}, "fermi_level_below_the_valence_band_top_eV": {"300 K": [-0.05, 0.02, 0.15, null], "600 K": [-0.08, -0.03, 0.14, null], "900 K": [-0.06, -0.04, 0.11, null]}, "conductivity_mass_in_electron_masses": {"300 K": [0.18, 0.18, 0.21, null], "600 K": [0.2, 0.2, 0.22, null], "900 K": [0.22, 0.22, 0.23, null]}, "seebeck_mass_in_electron_masses": {"300 K": [0.46, 0.46, 0.48, null], "600 K": [0.47, 0.47, 0.49, null], "900 K": [0.49, 0.49, 0.5, null]}, "highest_power_factor_over_relaxation_time_1e10_W_per_m_K2_s": {"300 K": 7.1, "600 K": 19, "900 K": 32}, "doping_at_that_power_factor_per_cm3": {"300 K": 3e+19, "600 K": 8e+19, "900 K": 2e+20}, "seebeck_coefficient_at_that_power_factor_microvolt_per_K": {"300 K": 138, "600 K": 132, "900 K": 121}, "gap_of_these_bands_eV": 0.15}, "ground_state": {"method": "r²SCAN", "program": "our DFT code", "energy_above_hull_meV_per_atom": 0, "magnetic_order_without_4f_moments": "none"}, "notes_on_the_results": {"notes": ["The bands are r²SCAN's, corrected by a fit to HSE06's own levels at 58 k-points. Near the edges the fit misses a point that is left out of it by about 4 meV, on average.", "The bands have a gap of 0.15 eV, against next to no gap or overlap in r²SCAN. The 4f electrons of Ho are held in the core. That leaves out their moments, which would scatter the carriers, and their levels, which may lie in the gap and trap them.", "Within 0.3 eV of their top, the valence bands have maxima at Γ (one valley, shared by 3 bands).", "These bands leave out spin–orbit coupling, which our DFT code can't give with the PAW files that we made to hold 4f in the core. It would change the coefficient wherever it splits or moves a band's edge, and may well split the holes', which several bands share. In VASP's r²SCAN, the bands have next to no gap or overlap with it, and a gap or overlap of under 0.05 eV without.", "If the real crystal has a gap, even HSE06 may leave it too narrow or closed, since the structure was relaxed without one, which can move the bonds that set it.", "The undoped crystal's own electrons and holes change the coefficient by 10 μV/K or more up to 10¹⁸ per cm³ at 300 K, up to 10¹⁹ at 600 K and up to 10²⁰ at 900 K, and the second set's often at heavier doping and lower temperature too. Those values hang on the gap, and on giving electrons and holes the same relaxation time.", "The undoped values hang on the gap, and the coefficient above all on the assumption that electrons and holes have the same relaxation time. At 600 and 900 K the two sets disagree even in its sign, so the bands alone don't settle it.", "A null Seebeck coefficient at one doping is where the Fermi level would lie over 0.5 eV beyond the gap, which wasn't calculated.", "The remaining notes are on the crystal's structure and ground state.", "The ground state's bands, in r²SCAN, touch or overlap only slightly, and that functional can close a real gap."]}, "run_times": {"this_property": ["Our DFT code, r²SCAN single point with band energies, 8 runs (3 atoms, 9×9×9 k-mesh): from 5 s (bands at 10 k-points) to 12 s (bands at 45 k-points) on 4 vCPUs, summing to 60 s.", "Gaussian-process model of a hybrid's correction to the bands, 3 runs: 1 to 2 s each on 4 vCPUs (Intel Xeon), summing to 4 s.", "Our DFT code, HSE06 single point with band energies, 2 runs (3 atoms, 5×5×5 k-mesh, light settings): 76 s (bands at 20 k-points) and 95 s (bands at 28 k-points) on 16 vCPUs (AMD EPYC).", "BoltzTraP2, band interpolation and Boltzmann transport (3 atoms, 4 bands, 152 irreducible k-points): 11 s on 4 vCPUs (Intel Xeon).", "BoltzTraP2, band interpolation and search for valleys (3 atoms, 4 bands, 152 irreducible k-points): 15 s on 4 vCPUs (Intel Xeon).", "Together these used 52 vCPU-minutes."]}}